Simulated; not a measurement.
{"formula": "NH4Al(BH4)4", "space_group": "Fddd", "property": "infrared spectrum", "method": {"name": "r²SCAN+rVV10, from the harmonic vibrations at Γ and the Born charges, with the response to a field in r²SCAN", "program": "dft", "known_error": "In our tests of r²SCAN on 200 measured infrared and Raman lines of 41 crystals, half of the frequencies were within 1.6% and nine in ten within 7%, soft ones worst, but no intensity was compared with a measurement."}, "notes": ["By symmetry, the optical modes are 18Ag + 20B1g + 20B2g + 20B3g, seen in Raman spectra alone; 19B1u + 19B2u + 19B3u, seen in infrared spectra alone; and 18Au, seen in neither.", "Only a few kinds of bond are examined in naming a mode's motion, so it may also stretch others.", "The lines are at their harmonic, transverse frequencies. Stability away from Γ wasn't calculated. Intensities are areas, averaged over directions and for a mole of the formula as it's written. A relative one has the largest as 100, and is null where symmetry forbids the line. Brackets give the direction of the field that is absorbed. Only the main shares of the kinetic energy are given.", "Harmonic stretches of bonds to H lie several per cent above the real ones.", "The remaining notes are on the crystal's structure and ground state.", "In a crystal of molecules, the gap in r²SCAN+rVV10 was typically 35 to 45% narrower than by G₀W₀ in our tests."], "caution": "Some of these results are doubtful; see the notes after them.", "values": {"infrared_active_lines": 57, "strongest_line_cm-1": 3321, "its_intensity_km_per_mol": 1511, "total_intensity_km_per_mol": 10559, "highest_polar_longitudinal_frequency_cm-1": 3344, "lines": [{"frequency_cm-1": 50, "symmetry": "B3u (∥ a)", "relative_intensity": 1, "raman_active": false, "kinetic_energy": "B 57%, H 31%", "motion": "shifts BH₄ groups"}, {"frequency_cm-1": 59, "symmetry": "B2g", "relative_intensity": null, "raman_active": true, "kinetic_energy": "B 52%, H 24%", "motion": "shifts BH₄ groups"}, {"frequency_cm-1": 71, "symmetry": "B1g", "relative_intensity": null, "raman_active": true, "kinetic_energy": "B 50%, Al 23%, H 21%", "motion": "shifts BH₄ groups"}, {"frequency_cm-1": 76, "symmetry": "B3g", "relative_intensity": null, "raman_active": true, "kinetic_energy": "B 41%, H 27%, N 25%", "motion": "shifts BH₄ groups"}, {"frequency_cm-1": 87, "symmetry": "B1g", "relative_intensity": null, "raman_active": true, "kinetic_energy": "B 55%, H 27%", "motion": "shifts BH₄ groups"}, {"frequency_cm-1": 94, "symmetry": "B2u (∥ b)", "relative_intensity": 0, "raman_active": false, "kinetic_energy": "B 70%, H 30%", "motion": "shifts BH₄ groups"}, {"frequency_cm-1": 115, "symmetry": "B2g", "relative_intensity": null, "raman_active": true, "kinetic_energy": "B 50%, H 26%, Al 16%", "motion": "shifts BH₄ groups"}, {"frequency_cm-1": 118, "symmetry": "B3g", "relative_intensity": null, "raman_active": true, "kinetic_energy": "B 44%, Al 32%, H 20%", "motion": "shifts BH₄ groups"}, {"frequency_cm-1": 123, "symmetry": "B1u (∥ c)", "relative_intensity": 2, "raman_active": false, "kinetic_energy": "B 53%, H 31%", "motion": "shifts BH₄ groups"}, {"frequency_cm-1": 143, "symmetry": "B3u (∥ a)", "relative_intensity": 3, "raman_active": false, "kinetic_energy": "N 48%, H 27%, B 18%", "motion": "shifts NH₄ groups"}, {"frequency_cm-1": 147, "symmetry": "B3g", "relative_intensity": null, "raman_active": true, "kinetic_energy": "N 48%, H 26%, B 25%", "motion": "shifts NH₄ groups"}, {"frequency_cm-1": 158, "symmetry": "Ag", "relative_intensity": null, "raman_active": true, "kinetic_energy": "B 72%, H 28%", "motion": "shifts BH₄ groups"}, {"frequency_cm-1": 166, "symmetry": "B2g", "relative_intensity": null, "raman_active": true, "kinetic_energy": "N 55%, H 26%", "motion": "shifts NH₄ groups"}, {"frequency_cm-1": 168, "symmetry": "B2u (∥ b)", "relative_intensity": 6, "raman_active": false, "kinetic_energy": "N 59%, H 26%", "motion": "shifts NH₄ groups"}, {"frequency_cm-1": 180, "symmetry": "B1g", "relative_intensity": null, "raman_active": true, "kinetic_energy": "N 51%, H 26%, B 22%", "motion": "shifts NH₄ groups"}, {"frequency_cm-1": 190, "symmetry": "B1u (∥ c)", "relative_intensity": 8, "raman_active": false, "kinetic_energy": "N 42%, H 31%, B 26%"}, {"frequency_cm-1": 196, "symmetry": "Au", "relative_intensity": null, "raman_active": false, "kinetic_energy": "B 72%, H 28%", "motion": "shifts BH₄ groups"}, {"frequency_cm-1": 222, "symmetry": "B3u (∥ a)", "relative_intensity": 5, "raman_active": false, "kinetic_energy": "B 45%, H 39%", "motion": "shifts BH₄ groups"}, {"frequency_cm-1": 226, "symmetry": "B2u (∥ b)", "relative_intensity": 4, "raman_active": false, "kinetic_energy": "H 45%, Al 29%, B 26%"}, {"frequency_cm-1": 233, "symmetry": "B1g", "relative_intensity": null, "raman_active": true, "kinetic_energy": "H 92%", "motion": "turns NH₄ groups"}, {"frequency_cm-1": 234, "symmetry": "B3g", "relative_intensity": null, "raman_active": true, "kinetic_energy": "B 49%, H 40%", "motion": "shifts BH₄ groups"}, {"frequency_cm-1": 235, "symmetry": "B1u (∥ c)", "relative_intensity": 0, "raman_active": false, "kinetic_energy": "H 89%", "motion": "turns NH₄ groups"}, {"frequency_cm-1": 243, "symmetry": "B2g", "relative_intensity": null, "raman_active": true, "kinetic_energy": "H 71%, B 20%", "motion": "turns NH₄ groups"}, {"frequency_cm-1": 248, "symmetry": "Ag", "relative_intensity": null, "raman_active": true, "kinetic_energy": "B 67%, H 33%", "motion": "shifts BH₄ groups"}, {"frequency_cm-1": 251, "symmetry": "Au", "relative_intensity": null, "raman_active": false, "kinetic_energy": "B 58%, H 42%", "motion": "shifts BH₄ groups"}, {"frequency_cm-1": 253, "symmetry": "B2g", "relative_intensity": null, "raman_active": true, "kinetic_energy": "H 42%, B 31%, Al 27%"}, {"frequency_cm-1": 258, "symmetry": "B2u (∥ b)", "relative_intensity": 0, "raman_active": false, "kinetic_energy": "H 70%, B 16%", "motion": "turns NH₄ groups"}, {"frequency_cm-1": 260, "symmetry": "B1u (∥ c)", "relative_intensity": 3, "raman_active": false, "kinetic_energy": "H 63%, B 17%, Al 16%"}, {"frequency_cm-1": 268, "symmetry": "B1g", "relative_intensity": null, "raman_active": true, "kinetic_energy": "H 80%"}, {"frequency_cm-1": 273, "symmetry": "Ag", "relative_intensity": null, "raman_active": true, "kinetic_energy": "H 98%", "motion": "turns BH₄ groups"}, {"frequency_cm-1": 277, "symmetry": "Au", "relative_intensity": null, "raman_active": false, "kinetic_energy": "H 91%", "motion": "turns BH₄ groups"}, {"frequency_cm-1": 315, "symmetry": "B1u (∥ c)", "relative_intensity": 0, "raman_active": false, "kinetic_energy": "H 60%, B 27%"}, {"frequency_cm-1": 320, "symmetry": "B3g", "relative_intensity": null, "raman_active": true, "kinetic_energy": "H 96%", "motion": "turns NH₄ groups"}, {"frequency_cm-1": 321, "symmetry": "B3u (∥ a)", "relative_intensity": 0, "raman_active": false, "kinetic_energy": "H 97%", "motion": "turns NH₄ groups"}, {"frequency_cm-1": 326, "symmetry": "B1g", "relative_intensity": null, "raman_active": true, "kinetic_energy": "H 46%, B 33%, Al 15%"}, {"frequency_cm-1": 356, "symmetry": "B2g", "relative_intensity": null, "raman_active": true, "kinetic_energy": "H 98%", "motion": "turns BH₄ groups"}, {"frequency_cm-1": 357, "symmetry": "B2u (∥ b)", "relative_intensity": 0, "raman_active": false, "kinetic_energy": "H 98%", "motion": "turns BH₄ groups"}, {"frequency_cm-1": 365, "symmetry": "B3g", "relative_intensity": null, "raman_active": true, "kinetic_energy": "H 89%", "motion": "turns BH₄ groups"}, {"frequency_cm-1": 368, "symmetry": "B3u (∥ a)", "relative_intensity": 0, "raman_active": false, "kinetic_energy": "H 89%", "motion": "turns BH₄ groups"}, {"frequency_cm-1": 404, "symmetry": "B2u (∥ b)", "relative_intensity": 0, "raman_active": false, "kinetic_energy": "H 88%", "motion": "turns BH₄ groups"}, {"frequency_cm-1": 412, "symmetry": "B2g", "relative_intensity": null, "raman_active": true, "kinetic_energy": "H 84%", "motion": "turns BH₄ groups"}, {"frequency_cm-1": 438, "symmetry": "B2g", "relative_intensity": null, "raman_active": true, "kinetic_energy": "B 54%, H 32%", "motion": "shifts BH₄ groups"}, {"frequency_cm-1": 441, "symmetry": "B2u (∥ b)", "relative_intensity": 13, "raman_active": false, "kinetic_energy": "B 56%, H 29%", "motion": "shifts BH₄ groups"}, {"frequency_cm-1": 471, "symmetry": "B1u (∥ c)", "relative_intensity": 8, "raman_active": false, "kinetic_energy": "H 89%", "motion": "turns BH₄ groups"}, {"frequency_cm-1": 477, "symmetry": "B1g", "relative_intensity": null, "raman_active": true, "kinetic_energy": "H 90%", "motion": "turns BH₄ groups"}, {"frequency_cm-1": 480, "symmetry": "Au", "relative_intensity": null, "raman_active": false, "kinetic_energy": "B 72%, H 28%", "motion": "shifts BH₄ groups"}, {"frequency_cm-1": 483, "symmetry": "Ag", "relative_intensity": null, "raman_active": true, "kinetic_energy": "B 72%, H 28%", "motion": "shifts BH₄ groups"}, {"frequency_cm-1": 485, "symmetry": "B3u (∥ a)", "relative_intensity": 4, "raman_active": false, "kinetic_energy": "H 69%, Al 26%", "motion": "turns BH₄ groups"}, {"frequency_cm-1": 491, "symmetry": "B3g", "relative_intensity": null, "raman_active": true, "kinetic_energy": "H 70%, Al 24%", "motion": "turns BH₄ groups"}, {"frequency_cm-1": 510, "symmetry": "B3g", "relative_intensity": null, "raman_active": true, "kinetic_energy": "B 44%, H 32%, Al 23%", "motion": "shifts BH₄ groups"}, {"frequency_cm-1": 510, "symmetry": "B1u (∥ c)", "relative_intensity": 25, "raman_active": false, "kinetic_energy": "B 46%, Al 34%, H 20%", "motion": "shifts BH₄ groups"}, {"frequency_cm-1": 518, "symmetry": "B3u (∥ a)", "relative_intensity": 21, "raman_active": false, "kinetic_energy": "B 44%, H 31%, Al 25%", "motion": "shifts BH₄ groups"}, {"frequency_cm-1": 526, "symmetry": "Au", "relative_intensity": null, "raman_active": false, "kinetic_energy": "H 83%, B 17%", "motion": "turns BH₄ groups"}, {"frequency_cm-1": 531, "symmetry": "Ag", "relative_intensity": null, "raman_active": true, "kinetic_energy": "H 83%, B 17%", "motion": "turns BH₄ groups"}, {"frequency_cm-1": 534, "symmetry": "B1g", "relative_intensity": null, "raman_active": true, "kinetic_energy": "B 43%, Al 38%, H 18%"}, {"frequency_cm-1": 638, "symmetry": "B1u (∥ c)", "relative_intensity": 0, "raman_active": false, "kinetic_energy": "H 87%", "motion": "turns BH₄ groups"}, {"frequency_cm-1": 644, "symmetry": "B1g", "relative_intensity": null, "raman_active": true, "kinetic_energy": "H 89%", "motion": "turns BH₄ groups"}, {"frequency_cm-1": 651, "symmetry": "Au", "relative_intensity": null, "raman_active": false, "kinetic_energy": "H 91%", "motion": "turns BH₄ groups"}, {"frequency_cm-1": 662, "symmetry": "Ag", "relative_intensity": null, "raman_active": true, "kinetic_energy": "H 92%", "motion": "turns BH₄ groups"}, {"frequency_cm-1": 665, "symmetry": "B3g", "relative_intensity": null, "raman_active": true, "kinetic_energy": "H 87%", "motion": "turns BH₄ groups"}, {"frequency_cm-1": 666, "symmetry": "B3u (∥ a)", "relative_intensity": 0, "raman_active": false, "kinetic_energy": "H 88%", "motion": "turns BH₄ groups"}, {"frequency_cm-1": 700, "symmetry": "B2g", "relative_intensity": null, "raman_active": true, "kinetic_energy": "H 87%", "motion": "turns BH₄ groups"}, {"frequency_cm-1": 705, "symmetry": "B2u (∥ b)", "relative_intensity": 0, "raman_active": false, "kinetic_energy": "H 88%", "motion": "turns BH₄ groups"}, {"frequency_cm-1": 992, "symmetry": "B2u (∥ b)", "relative_intensity": 0, "raman_active": false, "kinetic_energy": "H 84%, B 16%", "motion": "bends BH₄ groups"}, {"frequency_cm-1": 994, "symmetry": "B2g", "relative_intensity": null, "raman_active": true, "kinetic_energy": "H 84%, B 16%", "motion": "bends BH₄ groups"}, {"frequency_cm-1": 998, "symmetry": "B3u (∥ a)", "relative_intensity": 1, "raman_active": false, "kinetic_energy": "H 85%, B 15%", "motion": "bends BH₄ groups"}, {"frequency_cm-1": 1002, "symmetry": "B3g", "relative_intensity": null, "raman_active": true, "kinetic_energy": "H 85%", "motion": "bends BH₄ groups"}, {"frequency_cm-1": 1004, "symmetry": "B1u (∥ c)", "relative_intensity": 0, "raman_active": false, "kinetic_energy": "H 85%, B 15%", "motion": "bends BH₄ groups"}, {"frequency_cm-1": 1005, "symmetry": "B1g", "relative_intensity": null, "raman_active": true, "kinetic_energy": "H 85%, B 15%", "motion": "bends BH₄ groups"}, {"frequency_cm-1": 1006, "symmetry": "Au", "relative_intensity": null, "raman_active": false, "kinetic_energy": "H 86%", "motion": "bends BH₄ groups"}, {"frequency_cm-1": 1010, "symmetry": "Ag", "relative_intensity": null, "raman_active": true, "kinetic_energy": "H 85%", "motion": "bends BH₄ groups"}, {"frequency_cm-1": 1154, "symmetry": "B2u (∥ b)", "relative_intensity": 5, "raman_active": false, "kinetic_energy": "H 87%", "motion": "bends BH₄ groups"}, {"frequency_cm-1": 1158, "symmetry": "B3u (∥ a)", "relative_intensity": 8, "raman_active": false, "kinetic_energy": "H 89%", "motion": "bends BH₄ groups"}, {"frequency_cm-1": 1158, "symmetry": "B3g", "relative_intensity": null, "raman_active": true, "kinetic_energy": "H 89%", "motion": "bends BH₄ groups"}, {"frequency_cm-1": 1158, "symmetry": "B2g", "relative_intensity": null, "raman_active": true, "kinetic_energy": "H 88%", "motion": "bends BH₄ groups"}, {"frequency_cm-1": 1159, "symmetry": "Au", "relative_intensity": null, "raman_active": false, "kinetic_energy": "H 97%", "motion": "bends BH₄ groups"}, {"frequency_cm-1": 1160, "symmetry": "B1g", "relative_intensity": null, "raman_active": true, "kinetic_energy": "H 89%", "motion": "bends BH₄ groups"}, {"frequency_cm-1": 1160, "symmetry": "B1u (∥ c)", "relative_intensity": 9, "raman_active": false, "kinetic_energy": "H 91%", "motion": "bends BH₄ groups"}, {"frequency_cm-1": 1163, "symmetry": "Ag", "relative_intensity": null, "raman_active": true, "kinetic_energy": "H 97%", "motion": "bends BH₄ groups"}, {"frequency_cm-1": 1179, "symmetry": "B1g", "relative_intensity": null, "raman_active": true, "kinetic_energy": "H 97%", "motion": "bends BH₄ groups"}, {"frequency_cm-1": 1186, "symmetry": "B1u (∥ c)", "relative_intensity": 6, "raman_active": false, "kinetic_energy": "H 96%", "motion": "bends BH₄ groups"}, {"frequency_cm-1": 1187, "symmetry": "Ag", "relative_intensity": null, "raman_active": true, "kinetic_energy": "H 93%", "motion": "bends BH₄ groups"}, {"frequency_cm-1": 1188, "symmetry": "Au", "relative_intensity": null, "raman_active": false, "kinetic_energy": "H 92%", "motion": "bends BH₄ groups"}, {"frequency_cm-1": 1189, "symmetry": "B3u (∥ a)", "relative_intensity": 2, "raman_active": false, "kinetic_energy": "H 97%", "motion": "bends BH₄ groups"}, {"frequency_cm-1": 1190, "symmetry": "B3g", "relative_intensity": null, "raman_active": true, "kinetic_energy": "H 97%", "motion": "bends BH₄ groups"}, {"frequency_cm-1": 1191, "symmetry": "B2g", "relative_intensity": null, "raman_active": true, "kinetic_energy": "H 98%", "motion": "bends BH₄ groups"}, {"frequency_cm-1": 1193, "symmetry": "B2u (∥ b)", "relative_intensity": 2, "raman_active": false, "kinetic_energy": "H 99%", "motion": "bends BH₄ groups"}, {"frequency_cm-1": 1261, "symmetry": "B1g", "relative_intensity": null, "raman_active": true, "kinetic_energy": "H 92%", "motion": "bends BH₄ groups"}, {"frequency_cm-1": 1262, "symmetry": "B1u (∥ c)", "relative_intensity": 0, "raman_active": false, "kinetic_energy": "H 92%", "motion": "bends BH₄ groups"}, {"frequency_cm-1": 1265, "symmetry": "Ag", "relative_intensity": null, "raman_active": true, "kinetic_energy": "H 92%", "motion": "bends BH₄ groups"}, {"frequency_cm-1": 1266, "symmetry": "Au", "relative_intensity": null, "raman_active": false, "kinetic_energy": "H 92%", "motion": "bends BH₄ groups"}, {"frequency_cm-1": 1268, "symmetry": "B3u (∥ a)", "relative_intensity": 0, "raman_active": false, "kinetic_energy": "H 92%", "motion": "bends BH₄ groups"}, {"frequency_cm-1": 1271, "symmetry": "B3g", "relative_intensity": null, "raman_active": true, "kinetic_energy": "H 93%", "motion": "bends BH₄ groups"}, {"frequency_cm-1": 1298, "symmetry": "B2u (∥ b)", "relative_intensity": 3, "raman_active": false, "kinetic_energy": "H 90%", "motion": "bends BH₄ groups"}, {"frequency_cm-1": 1298, "symmetry": "B2g", "relative_intensity": null, "raman_active": true, "kinetic_energy": "H 91%", "motion": "bends BH₄ groups"}, {"frequency_cm-1": 1419, "symmetry": "B3u (∥ a)", "relative_intensity": 0, "raman_active": false, "kinetic_energy": "H 89%", "motion": "bends NH₄ groups"}, {"frequency_cm-1": 1420, "symmetry": "B3g", "relative_intensity": null, "raman_active": true, "kinetic_energy": "H 91%", "motion": "bends NH₄ groups"}, {"frequency_cm-1": 1433, "symmetry": "B2u (∥ b)", "relative_intensity": 7, "raman_active": false, "kinetic_energy": "H 97%", "motion": "bends BH₄ groups"}, {"frequency_cm-1": 1435, "symmetry": "B2g", "relative_intensity": null, "raman_active": true, "kinetic_energy": "H 96%", "motion": "bends BH₄ groups"}, {"frequency_cm-1": 1444, "symmetry": "B1g", "relative_intensity": null, "raman_active": true, "kinetic_energy": "H 96%", "motion": "bends BH₄ groups"}, {"frequency_cm-1": 1444, "symmetry": "B1u (∥ c)", "relative_intensity": 18, "raman_active": false, "kinetic_energy": "H 97%", "motion": "bends BH₄ groups"}, {"frequency_cm-1": 1447, "symmetry": "B3u (∥ a)", "relative_intensity": 23, "raman_active": false, "kinetic_energy": "H 95%", "motion": "bends BH₄ groups"}, {"frequency_cm-1": 1457, "symmetry": "B1u (∥ c)", "relative_intensity": 6, "raman_active": false, "kinetic_energy": "H 87%", "motion": "bends NH₄ groups"}, {"frequency_cm-1": 1460, "symmetry": "B3g", "relative_intensity": null, "raman_active": true, "kinetic_energy": "H 93%", "motion": "bends BH₄ groups"}, {"frequency_cm-1": 1464, "symmetry": "Au", "relative_intensity": null, "raman_active": false, "kinetic_energy": "H 98%", "motion": "bends BH₄ groups"}, {"frequency_cm-1": 1465, "symmetry": "Ag", "relative_intensity": null, "raman_active": true, "kinetic_energy": "H 98%", "motion": "bends BH₄ groups"}, {"frequency_cm-1": 1467, "symmetry": "B1g", "relative_intensity": null, "raman_active": true, "kinetic_energy": "H 88%", "motion": "bends NH₄ groups"}, {"frequency_cm-1": 1467, "symmetry": "B2u (∥ b)", "relative_intensity": 11, "raman_active": false, "kinetic_energy": "H 86%", "motion": "bends NH₄ groups"}, {"frequency_cm-1": 1477, "symmetry": "B2g", "relative_intensity": null, "raman_active": true, "kinetic_energy": "H 88%", "motion": "bends NH₄ groups"}, {"frequency_cm-1": 1688, "symmetry": "Ag", "relative_intensity": null, "raman_active": true, "kinetic_energy": "H 100%", "motion": "bends NH₄ groups"}, {"frequency_cm-1": 1697, "symmetry": "Au", "relative_intensity": null, "raman_active": false, "kinetic_energy": "H 100%", "motion": "bends NH₄ groups"}, {"frequency_cm-1": 1724, "symmetry": "Ag", "relative_intensity": null, "raman_active": true, "kinetic_energy": "H 100%", "motion": "bends NH₄ groups"}, {"frequency_cm-1": 1725, "symmetry": "Au", "relative_intensity": null, "raman_active": false, "kinetic_energy": "H 100%", "motion": "bends NH₄ groups"}, {"frequency_cm-1": 2228, "symmetry": "B3u (∥ a)", "relative_intensity": 39, "raman_active": false, "kinetic_energy": "H 95%", "motion": "stretches B–H"}, {"frequency_cm-1": 2229, "symmetry": "B1u (∥ c)", "relative_intensity": 39, "raman_active": false, "kinetic_energy": "H 95%", "motion": "stretches B–H"}, {"frequency_cm-1": 2229, "symmetry": "B3g", "relative_intensity": null, "raman_active": true, "kinetic_energy": "H 95%", "motion": "stretches B–H"}, {"frequency_cm-1": 2231, "symmetry": "B1g", "relative_intensity": null, "raman_active": true, "kinetic_energy": "H 95%", "motion": "stretches B–H"}, {"frequency_cm-1": 2275, "symmetry": "B2u (∥ b)", "relative_intensity": 6, "raman_active": false, "kinetic_energy": "H 97%", "motion": "stretches B–H"}, {"frequency_cm-1": 2276, "symmetry": "B2g", "relative_intensity": null, "raman_active": true, "kinetic_energy": "H 97%", "motion": "stretches B–H"}, {"frequency_cm-1": 2301, "symmetry": "Ag", "relative_intensity": null, "raman_active": true, "kinetic_energy": "H 95%", "motion": "stretches B–H"}, {"frequency_cm-1": 2306, "symmetry": "Au", "relative_intensity": null, "raman_active": false, "kinetic_energy": "H 95%", "motion": "stretches B–H"}, {"frequency_cm-1": 2323, "symmetry": "Au", "relative_intensity": null, "raman_active": false, "kinetic_energy": "H 94%", "motion": "stretches B–H"}, {"frequency_cm-1": 2323, "symmetry": "Ag", "relative_intensity": null, "raman_active": true, "kinetic_energy": "H 94%", "motion": "stretches B–H"}, {"frequency_cm-1": 2325, "symmetry": "B1g", "relative_intensity": null, "raman_active": true, "kinetic_energy": "H 93%", "motion": "stretches B–H"}, {"frequency_cm-1": 2325, "symmetry": "B1u (∥ c)", "relative_intensity": 7, "raman_active": false, "kinetic_energy": "H 93%", "motion": "stretches B–H"}, {"frequency_cm-1": 2329, "symmetry": "B3u (∥ a)", "relative_intensity": 1, "raman_active": false, "kinetic_energy": "H 93%", "motion": "stretches B–H antisymmetrically"}, {"frequency_cm-1": 2332, "symmetry": "B3g", "relative_intensity": null, "raman_active": true, "kinetic_energy": "H 93%", "motion": "stretches B–H antisymmetrically"}, {"frequency_cm-1": 2371, "symmetry": "B2u (∥ b)", "relative_intensity": 26, "raman_active": false, "kinetic_energy": "H 91%", "motion": "stretches B–H antisymmetrically"}, {"frequency_cm-1": 2375, "symmetry": "B2g", "relative_intensity": null, "raman_active": true, "kinetic_energy": "H 91%", "motion": "stretches B–H antisymmetrically"}, {"frequency_cm-1": 2479, "symmetry": "B2u (∥ b)", "relative_intensity": 12, "raman_active": false, "kinetic_energy": "H 95%", "motion": "stretches B–H"}, {"frequency_cm-1": 2483, "symmetry": "B3u (∥ a)", "relative_intensity": 12, "raman_active": false, "kinetic_energy": "H 95%", "motion": "stretches B–H"}, {"frequency_cm-1": 2484, "symmetry": "B1g", "relative_intensity": null, "raman_active": true, "kinetic_energy": "H 95%", "motion": "stretches B–H"}, {"frequency_cm-1": 2484, "symmetry": "B2g", "relative_intensity": null, "raman_active": true, "kinetic_energy": "H 95%", "motion": "stretches B–H"}, {"frequency_cm-1": 2485, "symmetry": "B3g", "relative_intensity": null, "raman_active": true, "kinetic_energy": "H 95%", "motion": "stretches B–H"}, {"frequency_cm-1": 2485, "symmetry": "B1u (∥ c)", "relative_intensity": 49, "raman_active": false, "kinetic_energy": "H 95%", "motion": "stretches B–H"}, {"frequency_cm-1": 2498, "symmetry": "Ag", "relative_intensity": null, "raman_active": true, "kinetic_energy": "H 94%", "motion": "stretches B–H"}, {"frequency_cm-1": 2502, "symmetry": "Au", "relative_intensity": null, "raman_active": false, "kinetic_energy": "H 94%", "motion": "stretches B–H"}, {"frequency_cm-1": 2554, "symmetry": "B3u (∥ a)", "relative_intensity": 35, "raman_active": false, "kinetic_energy": "H 89%", "motion": "stretches B–H antisymmetrically"}, {"frequency_cm-1": 2558, "symmetry": "B2u (∥ b)", "relative_intensity": 0, "raman_active": false, "kinetic_energy": "H 89%", "motion": "stretches B–H antisymmetrically"}, {"frequency_cm-1": 2558, "symmetry": "B1u (∥ c)", "relative_intensity": 23, "raman_active": false, "kinetic_energy": "H 89%", "motion": "stretches B–H antisymmetrically"}, {"frequency_cm-1": 2562, "symmetry": "B2g", "relative_intensity": null, "raman_active": true, "kinetic_energy": "H 89%", "motion": "stretches B–H antisymmetrically"}, {"frequency_cm-1": 2565, "symmetry": "Ag", "relative_intensity": null, "raman_active": true, "kinetic_energy": "H 89%", "motion": "stretches B–H antisymmetrically"}, {"frequency_cm-1": 2567, "symmetry": "B3g", "relative_intensity": null, "raman_active": true, "kinetic_energy": "H 89%", "motion": "stretches B–H antisymmetrically"}, {"frequency_cm-1": 2570, "symmetry": "Au", "relative_intensity": null, "raman_active": false, "kinetic_energy": "H 89%", "motion": "stretches B–H antisymmetrically"}, {"frequency_cm-1": 2571, "symmetry": "B1g", "relative_intensity": null, "raman_active": true, "kinetic_energy": "H 89%", "motion": "stretches B–H antisymmetrically"}, {"frequency_cm-1": 3259, "symmetry": "Ag", "relative_intensity": null, "raman_active": true, "kinetic_energy": "H 100%", "motion": "stretches N–H symmetrically"}, {"frequency_cm-1": 3259, "symmetry": "Au", "relative_intensity": null, "raman_active": false, "kinetic_energy": "H 100%", "motion": "stretches N–H symmetrically"}, {"frequency_cm-1": 3314, "symmetry": "B3g", "relative_intensity": null, "raman_active": true, "kinetic_energy": "H 91%", "motion": "stretches N–H antisymmetrically"}, {"frequency_cm-1": 3318, "symmetry": "B3u (∥ a)", "relative_intensity": 49, "raman_active": false, "kinetic_energy": "H 91%", "motion": "stretches N–H antisymmetrically"}, {"frequency_cm-1": 3321, "symmetry": "B2g", "relative_intensity": null, "raman_active": true, "kinetic_energy": "H 91%", "motion": "stretches N–H antisymmetrically"}, {"frequency_cm-1": 3321, "symmetry": "B1u (∥ c)", "relative_intensity": 100, "raman_active": false, "kinetic_energy": "H 91%", "motion": "stretches N–H antisymmetrically"}, {"frequency_cm-1": 3323, "symmetry": "B2u (∥ b)", "relative_intensity": 91, "raman_active": false, "kinetic_energy": "H 91%", "motion": "stretches N–H antisymmetrically"}, {"frequency_cm-1": 3324, "symmetry": "B1g", "relative_intensity": null, "raman_active": true, "kinetic_energy": "H 91%", "motion": "stretches N–H antisymmetrically"}]}, "structure": {"origin_choice": 2, "cell": {"a": 9.834, "b": 11.232, "c": 15.732}, "sites": [["N", "8a", 0.125, 0.125, 0.125], ["H", "32h", 0.0207, 0.0464, 0.7927], ["H", "32h", 0.0132, 0.3405, 0.7987], ["H", "32h", 0.0549, -0.0095, 0.676], ["H", "32h", 0.0655, 0.0716, 0.1628], ["H", "32h", 0.1352, 0.2708, 0.9561], ["Al", "8b", 0.125, 0.125, 0.625], ["B", "32h", 0.0211, 0.3031, 0.9708]], "relaxed_in": "r²SCAN+rVV10", "starting_structure": "a measured one from the Crystallography Open Database"}, "ground_state": {"method": "r²SCAN+rVV10", "program": "dft", "energy_above_hull_meV_per_atom": 6, "magnetic_order": "none"}, "notes_on_the_results": {"notes": ["The second strongest line, at 3323 cm⁻¹, is 91% as strong as the strongest, so a small error could make them change places.", "The Born charges, as means over directions and each element's atoms, are −0.73 for N, −0.11 for H, 2.24 for Al and 0.17 for B. A line's dipole needn't follow from the mean Born charges, since their principal values run from −0.61 to 1.02 for H and from 1.44 to 2.75 for Al.", "The polar mode at 50 cm⁻¹ is so soft that a small error in the forces would move it far.", "The lowest vibration at Γ, at 50 cm⁻¹, is too near zero to tell whether the crystal would distort.", "The remaining notes are on the crystal's structure and ground state.", "Its volume ends 7% smaller and its cell's b ends 11% shorter than in the measured structure from which it began. The calculation leaves out thermal and zero-point expansion."]}, "run_times": {"this_property": ["r²SCAN+rVV10 finite-difference Γ-point phonons with their ground state (52 atoms, 3×3×3 k-mesh): 3.5 min on 16 vCPUs (Intel Xeon).", "r²SCAN DFPT permittivity and Born charges with their ground state (52 atoms, 3×3×3 k-mesh, further k-points of its own for the field's response): 6 s on 16 vCPUs (AMD EPYC).", "Together these used 58 vCPU-minutes."]}}